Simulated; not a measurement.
{"fragment": "Ta(CH3)2Cl", "formula": "TaC2H6Cl", "face": "ε-TaN(10-11)", "about": "Part of a network of reactions for the thermal atomic layer deposition of TaN on itself. The slab was cut from the crystal at rev-vdW-DF2's lattice (a = 5.210, c = 2.913 Å), and is 9.2 Å thick, with its lowest 58% of atoms held and N outermost. In rev-vdW-DF2 it had the lowest surface energy of 12 endings with the film's own formula, of 4 low-index faces that aren't polar, each in its smallest cell. In rev-vdW-DF2's tests of this slab with Cl, CO and an adatom, a finer k-mesh than the energies' moved an energy of adsorption by up to 0.02 eV (0.7%), a wider cell (where the site was the same) by 0.006 eV (0.3%), and more held layers by 0.03 eV (1.1%), where the percentages are of those energies' mean size. Vibrations are taken on a rigid slab, so by the reduced mass the stretch of a bond to one of its N, other than H's, can be a quarter or more too low. The film is taken to be this form of the crystal, though it may grow in another, or be amorphous.", "method": "Plane-wave PAW DFT. rev-vdW-DF2 made the structures and vibrations, from starts that learned potentials proposed, and r²SCAN+rVV10, optB88-vdW and RPBE are single points on those structures. optB88-vdW is close kin to rev-vdW-DF2, so their agreement shows little, and RPBE has no dispersion, so it binds large fragments too weakly. A star marks what is adsorbed. Each fragment is alone in its cell on a clean face, where a film that grows is crowded and rough. Energies are electronic, with no zero-point energy unless they say so. The slab is Ta48N48, with its lowest 56 atoms held, in a cell of 1.12 nm² by 25 Å, with a dipole correction. Its k-mesh is 2×2 shifted for structures and 3×3 shifted for energies, which are extrapolated from a Gaussian smearing of 0.2 eV. Each energy had a search for lower electronic states. rev-vdW-DF2's also tested for a magnet, and the other methods have spin only where it found one. Free molecules and solids were relaxed in rev-vdW-DF2 too, in cells and meshes of their own, and each method has one cutoff for them and the slab. Atoms count as bonded within 1.22 times the sum of their covalent radii plus 0.1 Å, and hollows of different stacking aren't told apart. Wavenumbers are with the slab held still, so by the reduced mass the stretch of a bond to one of its atoms is too low, by up to about half where that atom is much the lighter.", "search": "The learned potential PET-MAD relaxed 112 starts, which were made by docking it at random sites. It then tried 64 changes to the lowest. Another learned potential relaxed 144 more starts. DFT relaxed 5 of the proposed structures.", "known_errors": ["Against 9 binding energies of H, O and small molecules on Ru, Rh and Ir, derived from measurements, the mean absolute error was 0.33 eV (29% of the mean size) in rev-vdW-DF2, 0.49 (43%) in r²SCAN+rVV10, 0.33 (29%) in optB88-vdW and 0.29 (25%) in RPBE. In rev-vdW-DF2, all of them were too strong. RPBE's error is mostly that of NH₃ and two alkanes, which it binds too weakly or not at all. In rev-vdW-DF2, 7 differences between them of over 0.2 eV (0.61 on average) were 25% off, and 100% had the right sign. So rev-vdW-DF2 missed our pass mark (0.2 eV and 25%, with differences under 50% off and 85% right in sign). Trends between faces are barely tested. No measured case had a halogen, a precursor or a large ligand, or was on Mo or a compound.", "In all 26 whole reactions that were checked against tabulated enthalpies (of metal halides, carbonyls and RuO₄), all four methods put the way from the gaseous precursor to the film too far uphill, by a mean 1.6 to 1.9 eV a molecule (47% to 57% of the mean size). Their spread doesn't show this error, and how it's shared among the steps is unknown.", "A random 75 early fragments were searched again, about three times as hard and from another seed. In rev-vdW-DF2 that found a state over 0.1 eV lower (3% of a mean formation energy) in 6 of them, by at most 0.8 eV. The larger ones among them had had about 50 to 65 starts on PET-MAD, where later ones have 112."], "first_starts_that_became_something_else_on_PET-MAD": {"Ta(CH3)2* + Cl*": 7, "Ta(CH3)Cl* + CH3*": 4}, "formation_energy_eV": {"reaction": "Ta(solid) + 2 CH4(g) + HCl(g) → Ta(CH3)2Cl* + 1.5 H2(g)", "rev-vdW-DF2": -1.71, "r²SCAN+rVV10": -1.94, "optB88-vdW": -1.84, "RPBE": -0.44, "range": "1.50 eV, 101% of their mean size (0.23 eV without RPBE)", "signs": "agree"}, "in_rev-vdW-DF2": {"bonded": "Ta to 2 N and 4 Ta; C to 1 Ta (×2); H to 1 Ta", "bonds_to_the_slab_Å": {"Ta1–N(s)": [2.08, 2.12], "Ta1–Ta(s)": [2.88, 2.97, 3.2, 3.26], "C2–Ta(s)": [2.36], "H3–Ta(s)": [2.1], "C6–Ta(s)": [2.48]}, "own_bonds_Å": {"Ta1–C2": 2.3, "C2–H3": 1.14, "Ta1–C6": 2.3, "Ta1–Cl10": 2.36}, "bader_charge_e": 0.18, "bader_charges_e": {"Ta1": 1.83, "C2": -0.57, "C6": -0.55, "Cl10": -0.62}, "work_function_eV": {"clean": 4.28, "with_it": 4.48}, "d_band_centre_of_the_bonded_atoms_when_clean_eV": 0.95, "largest_move_of_a_slab_atom_Å": 0.17, "wavenumbers_cm-1": "52 77 93 130 133 155 197 286 316 325 341 396 417 444 508 608 660 754 1207 1265 1313 1330 1356 1420 2502 2698 2882 2929 2984 3033", "poses_and_their_eV_above_it_on_the_structures_mesh": [["Ta to 2 N and 4 Ta; C to 1 Ta (×2); H to 1 Ta", 0.0], ["Ta to 1 N and 4 Ta; C to 1 Ta; H to 1 Ta; Cl to 1 Ta", 0.09], ["Ta to 2 N and 4 Ta; C to 1 Ta (×2); H to 1 Ta", 0.12], ["Ta to 2 N and 3 Ta; C to 1 Ta; H to 1 Ta; Cl to 2 Ta", 0.23]], "structure_Å": "Ta1 0.00 0.00 1.09; C2 2.15 -0.39 1.81; H3 3.04 -0.91 1.33; H4 2.56 0.38 2.48; H5 1.79 -1.23 2.43; C6 0.27 2.20 1.70; H7 0.88 1.71 2.49; H8 0.92 3.09 1.48; H9 -0.64 2.60 2.17; Cl10 -0.96 -0.55 3.18; Ta(s) -1.63 0.15 -1.28; Ta(s) 0.34 2.68 -0.72; Ta(s) 0.33 -2.50 -0.87; N(s) 0.44 0.63 -0.88; Ta(s) 2.52 0.02 -0.48; N(s) -1.16 -1.43 0.12"}, "run_times": ["a search for a fragment's poses with the learned potential PET-MAD (106 atoms): 1,028 s on 16 vCPUs (Intel Xeon).", "relaxations with a learned potential, and not DFT (106 atoms): 34 s on one shared H100.", "rev-vdW-DF2 relaxation of a slab, 6 runs (96 to 106 atoms): 72 to 687 s each on 16 vCPUs (AMD EPYC, Intel Xeon).", "rev-vdW-DF2 single point on a slab, with a search for lower electronic states, 4 runs (96 to 106 atoms): 51 to 1,028 s each on 16 vCPUs (AMD EPYC, Intel Xeon).", "r²SCAN+rVV10 single point on a slab, with a search for lower electronic states, 2 runs (96 to 106 atoms): 304 to 514 s each on 16 vCPUs (AMD EPYC, Intel Xeon).", "optB88-vdW single point on a slab, with a search for lower electronic states, 2 runs (96 to 106 atoms): 78 to 368 s each on 16 vCPUs (AMD EPYC, Intel Xeon).", "RPBE single point on a slab, with a search for lower electronic states, 2 runs (96 to 106 atoms): 153 to 297 s each on 16 vCPUs (Intel Xeon).", "rev-vdW-DF2 force constants of an adsorbate by finite differences in the DFT code, 2 runs (106 atoms): 836 to 972 s each on 16 vCPUs (AMD EPYC, Intel Xeon)."]}